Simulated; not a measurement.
{"formula": "PbC4NH5S2", "space_group": "P-1", "property": "relaxed structure and formation energy", "method": {"name": "r²SCAN+rVV10", "program": "our DFT code", "known_error": "On molecular and organic crystals with hydrogen in our tests, none with a Hubbard U, it put 14 formation energies 0.1 eV per atom below their measured enthalpies, and made volumes 5% too small, on average. Its competing phases and elements may have used any of our builds. Put on one zero, their energies agreed within 0.13 meV per atom in nine of ten, but about one magnetic run in fifty ended in another state."}, "notes": ["The values with spin–orbit coupling rest on a further run, with no atom moved. All the others leave it out. In our tests on six compounds, our DFT code and VASP differed by 0.01 eV per atom on average in the coupling's effect on the formation energy.", "The hull is built from a list of measured and predicted phases of these elements, in the same method. Most of those were relaxed by a learned potential and then loosely by DFT, which in a few left the potential's cell as it was.", "Without spin–orbit coupling, which lowers free atoms of Tl, Pb, Bi and Po, the cohesive energy is too high.", "The formation energy leaves out zero-point energy, which matters with so much hydrogen, and in our tests those of compounds rich in N–H bonds lay 0.06 to 0.19 eV per atom below their measured enthalpies.", "An organic compound can lie far above the hull and still keep, since its bonds change only over high barriers.", "A label such as H1 counts that element's sites, in the structure's order.", "Our list of phases has no other structure of this formula, so none was compared.", "The gap in r²SCAN+rVV10 is typically 20 to 30% too narrow, by our tests.", "With spin–orbit coupling a gap in r²SCAN+rVV10 is usually too narrow, so it needn't be nearer the real one than the gap without."], "values": {"formation_energy_eV_per_atom": -0.135, "energy_above_hull_meV_per_atom": 156, "cohesive_energy_eV_per_atom": 4.49, "band_gap_eV": 2.32, "gap_is_direct": false, "least_direct_gap_eV": 2.55, "density_g_per_cm3": 3.52, "volume_Å3_per_atom": 12.26, "magnetic_order": "none", "formation_energy_with_spin_orbit_eV_per_atom": -0.118, "band_gap_with_spin_orbit_eV": 2.08, "least_direct_gap_with_spin_orbit_eV": 2.31, "dimensions_of_bonding": 3, "is_polar": false, "nearest_neighbours_Å": {"N–H": 1.02, "H–C": 1.09, "C–C": 1.4, "C–S": 1.76, "Pb–S": 2.68}, "neighbours": {"N": "2 H at 1.02 Å (108° apart), 1 C at 1.47 Å and 1 Pb at 2.76 Å (C–N–Pb 112°)", "H1 and H4": "1 N at 1.02 Å, facing 1 S at 2.58 to 2.71 Å (N–H···S 147 to 157°)", "H2, H3 and H5": "1 C at 1.09 to 1.10 Å", "Pb": "4 S at 2.68 to 3.07 Å and 1 N at 2.76 Å", "C1": "2 H at 1.10 Å (107° apart), 1 N at 1.47 Å and 1 C at 1.53 Å (N–C–C 115°)", "C2 and C3": "2 C at 1.40 to 1.41 Å (118° apart) and 1 S at 1.76 Å", "C4": "1 H at 1.09 Å and 2 C at 1.40 Å (C–C–C 124°)", "S1": "1 C at 1.76 Å and 2 Pb at 2.68 and 3.07 Å", "S2": "1 C at 1.76 Å and 2 Pb at 2.82 and 2.90 Å"}, "shortest_distances_of_other_pairs_Å": {"Pb–C": 3.26}, "lowest_mixture_of_other_formulas": [{"formula": "(NH4)2S", "space_group": "Fm-3m", "share_of_atoms": 0.317, "formation_energy_eV_per_atom": -0.377, "structure_is_from": "OQMD"}, {"formula": "C", "share_of_atoms": 0.288}, {"formula": "PbS", "space_group": "Fm-3m", "share_of_atoms": 0.154, "formation_energy_eV_per_atom": -0.671, "structure_is_from": "the Materials Project"}, {"formula": "(NH4)2S5", "space_group": "P2_1/c", "share_of_atoms": 0.144, "formation_energy_eV_per_atom": -0.3, "structure_is_from": "the Materials Project"}, {"formula": "CH4", "space_group": "I-43m", "share_of_atoms": 0.096, "formation_energy_eV_per_atom": -0.258, "structure_is_from": "the Materials Project"}], "energy_above_that_mixture_meV_per_atom": 156}, "measured": ["Measured at an unlisted temperature: a = 6.938 Å, b = 7.145 Å, c = 7.891 Å, α = 85.89°, β = 66.56° and γ = 67.59° (Turner et al., Journal of the American Chemical Society, 2007; COD 4107279). The relaxed volume is 3.5% smaller. In the measured cell, the relaxed fractional coordinates put every atom but H within 0.20 Å of its measured place, and every H within 0.36 Å. A measured place of H is often rough, above all where it was found with X-rays, which hardly see H and put it too near the atom that it is bonded to. One Pb atom's 4 nearest S in the measured crystal lie at a mean of 2.79 Å, and in the relaxed one the same atoms lie at a mean of 2.87 Å. One C atom's nearest S in the measured crystal lies at 1.72 Å, and in the relaxed one those two lie 1.76 Å apart. Either the calculation or the measurement may be at fault, since published coordinates are often much less sure than the cell.", "Measured: volume 12.70 Å³/atom (diffraction)."], "structure": {"cell": {"a": 6.915, "b": 7.061, "c": 7.811, "alpha": 85.82, "beta": 67.22, "gamma": 65.73}, "sites": [["N", "2i", 0.1385, 0.088, 0.2637], ["H", "2i", 0.0381, 0.0754, 0.2019], ["H", "2i", 0.1215, 0.762, 0.4783], ["H", "2i", 0.1539, 0.0914, 0.5254], ["H", "2i", 0.2969, 0.966, 0.2086], ["H", "2i", 0.4717, 0.1754, 0.4486], ["Pb", "2i", 0.196, 0.4488, 0.1598], ["C", "2i", 0.0331, 0.0912, 0.4669], ["C", "2i", 0.3994, 0.4055, 0.6557], ["C", "2i", 0.416, 0.5924, 0.6844], ["C", "2i", 0.4819, 0.32, 0.4722], ["S", "2i", 0.2827, 0.2668, 0.8328], ["S", "2i", 0.3189, 0.7238, 0.905]], "relaxed_in": "r²SCAN+rVV10", "before_relaxation": {"source": "a measured one from the Crystallography Open Database", "space_group": "P-1", "cell": {"a": 6.938, "b": 7.145, "c": 7.891, "alpha": 85.89, "beta": 66.56, "gamma": 67.59}, "sites": [["N", "2i", 0.1533, 0.0686, 0.2519], ["H", "2i", 0.0423, 0.0671, 0.2017], ["H", "2i", 0.0807, 0.777, 0.4824], ["H", "2i", 0.1527, 0.0564, 0.5278], ["H", "2i", 0.2755, 0.9301, 0.2037], ["H", "2i", 0.4604, 0.1881, 0.4507], ["Pb", "2i", 0.1975, 0.4535, 0.1532], ["C", "2i", 0.0415, 0.0845, 0.4694], ["C", "2i", 0.3951, 0.4054, 0.6546], ["C", "2i", 0.4184, 0.5886, 0.6835], ["C", "2i", 0.4767, 0.3168, 0.471], ["S", "2i", 0.2683, 0.2912, 0.8414], ["S", "2i", 0.3197, 0.6957, 0.9053]]}}, "notes_on_the_results": {"notes": ["DFT reaches this structure both by itself and after a learned potential has taken the relaxation's first steps. No distortion of lower symmetry was looked for, except any that an order of spins or orbitals brings, so the crystal may be unstable against one.", "Through its 1 N and 4 S, Pb shares edges with 2 Pb. That count leaves out C.", "The formation energy is relative to N₂ molecules, H₂ molecules, fcc Pb, graphite and orthorhombic S₈.", "No moments survive from a start with parallel spins.", "The band gap is indirect, from a point near k = (0.27, 0.2, −0.39) to the zone-boundary point k = (0, 0.5, 0). The least direct gap lies at a point near k = (0.27, 0.15, −0.32). Here k is in the reciprocal axes of the conventional cell."]}, "run_times": {"relaxation_and_ground_state": ["The learned potential PET-MAD, first guess at the structure, which DFT may not use (26 atoms): 18 s on 4 vCPUs (AMD EPYC).", "Our DFT code, r²SCAN+rVV10 single point, 3 runs (26 atoms): from 6 s (3×3×3 k-mesh) to 10 s (36 k-points, spin-polarised) on 16 vCPUs (AMD EPYC), summing to 24 s.", "Our DFT code, r²SCAN+rVV10 relaxation, 4 runs (26 atoms): from 12 s (3×3×3 k-mesh, 8 steps) to 24 s (36 k-points, 13 steps) on 16 vCPUs (AMD EPYC), summing to 66 s.", "Our DFT code, r²SCAN+rVV10 single point with band energies, 3 runs (26 atoms, 36 k-points): from 8 s (bands at 52 k-points) to 9 s (bands at 30 k-points) on 16 vCPUs (AMD EPYC), summing to 26 s.", "Our DFT code, r²SCAN+rVV10+SOC single point with band energies, 2 runs (26 atoms, 3×3×3 k-mesh): 12 s (bands at 14 k-points) and 16 s (with a search for the band edges over many further k-points) on 16 vCPUs (AMD EPYC).", "Together these used 40 vCPU-minutes."]}}